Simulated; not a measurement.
{"formula": "CsMnAcBr6", "space_group": "P-31c", "property": "orbital make-up of the electronic states", "method": {"name": "r²SCAN+U+rVV10 (U = 1.7 eV on Mn), with Löwdin's projections of the states", "program": "our DFT code", "known_error": "In our tests on eleven compounds of Cr to Ni, VASP's U, which acts on other orbitals than our DFT code's, gave the d states 1 to 9 points more of the valence edge, in one made the lowest empty state another band's, and moved the d states' centre up by up to 0.4 eV and the anion's p down by up to 0.6 in the five where those were compared, while another choice of orbitals often changes a share by 10 to 60% of itself."}, "notes": ["Our DFT code projects the states on free atoms' orbitals, made orthogonal by Löwdin's method, and our own script averages over energy, so counts and shares are approximate.", "A shell's centre is the mean energy of the middle 80% of its filled states, over all its element's atoms, and its marks are the means around their 10% and 90% points. Its count includes its share of the bonds, so a formally empty shell has one too.", "Energies are from the valence-band top, and states are counted down to −12 eV, or −17 for Cs 5p, Ac 6d and Br 4p. A shell may have gaps between its marks, so its centre is a mean and needn't be a level. Weight in a distant band can pull a mark far out, and the centre too.", "The U lowers the filled states of the shell that it acts on and raises the empty ones, so these figures depend on its size.", "The shares of the highest filled and the lowest empty state are means over any states that are degenerate with them. Those within 0.3 eV can differ, since a flatter band nearby can outweigh that state.", "The rest of the states lies in shells that aren't named, such as most elements' outer s, or in no orbital, as between the atoms. At the lowest empty state it is so large that the named shells are a poor description. Most metals' empty p shells aren't projected on, so their neighbours' counts and shares take in part of that weight.", "The empty d shell of Cs isn't projected on, so the other atoms' shares take in part of that weight.", "The d shell of Ac is wide enough to take in part of the neighbours' states, so its weight in the filled states can be too high.", "The f shell of Ac is empty in the free atom, so its count is mixed in from other states, and its weight in the filled states depends much on the projection.", "These states are calculated without spin–orbit coupling, which would split Br 4p and Cs 5p.", "The remaining notes are on the crystal's structure and ground state.", "In our tests on five chlorides and bromides, the gap in r²SCAN with a U was up to 1.5 eV too narrow.", "r²SCAN+U+rVV10 can choose the wrong magnetic order, or give one to a crystal that really has none."], "caution": "The crystal's structure or ground state is in some doubt; see the notes after the results.", "values": {"filled_shells": {"Cs 5p": {"electrons_per_atom": 6.0, "centre_eV": -6.72, "lower_mark_eV": -6.7, "upper_mark_eV": -6.6}, "Mn 3d": {"electrons_per_atom": 5.2, "centre_eV": -2.94, "lower_mark_eV": -3.5, "upper_mark_eV": -0.8}, "Ac 6d": {"electrons_per_atom": 1.6, "centre_eV": null, "lower_mark_eV": null, "upper_mark_eV": -1.0}, "Ac 5f": {"electrons_per_atom": 0.4, "centre_eV": -1.21, "lower_mark_eV": -2.7, "upper_mark_eV": -0.7}, "Br 4p": {"electrons_per_atom": 5.5, "centre_eV": -1.43, "lower_mark_eV": -2.7, "upper_mark_eV": -0.6}}, "shares_within_0.3_eV_of_the_valence_band_top_percent": {"Br 4p": 74, "Mn 3d": 23, "Ac 6d": 1, "Ac 5f": 1, "the rest": 2}, "shares_within_0.3_eV_of_the_conduction_band_bottom_percent": {"Mn 3d": 54, "Ac 6d": 23, "Br 4p": 4, "Ac 5f": 1, "the rest": 18}, "shares_of_the_highest_filled_state_percent": {"Br 4p": 75, "Mn 3d": 22, "Ac 5f": 1, "the rest": 2}, "shares_of_the_lowest_empty_state_percent": {"Ac 6d": 17, "Br 4p": 3, "Ac 5f": 1, "the rest": 80}, "other_spins_edge_below_the_valence_band_top_eV": 0.61, "other_spins_edge_above_the_conduction_band_bottom_eV": 0.25, "top_and_bottom_have_opposite_spins": false}, "structure": {"cell": {"a": 7.483, "c": 15.306}, "sites": [["Cs", "2b", 0, 0, 0], ["Mn", "2c", "1/3", "2/3", 0.25], ["Ac", "2d", "2/3", "1/3", 0.25], ["Br", "12i", 0.0329, 0.3889, 0.1434]], "relaxed_in": "r²SCAN+U+rVV10 (U = 1.7 eV on Mn)", "starting_structure": "a calculated one from the Alexandria database"}, "ground_state": {"method": "r²SCAN+U+rVV10", "program": "our DFT code", "energy_above_hull_meV_per_atom": 119, "magnetic_order": "ferromagnetic", "kind_of_order_is_decided_in_this_method": false}, "notes_on_the_results": {"notes": ["Part of Ac 6d lies far down, among the s bands, which pull its lower mark down to −13.7 eV, and can pull its centre too, which comes out at −3.72 eV, so neither is given as a value.", "The highest energy at which Cs 5p holds most of the states is −6.69 eV, and the next band begins 3.15 eV above that.", "The remaining notes are on the crystal's structure and ground state.", "The magnetic order is undecided, since the lowest states are too close to rank with confidence. The spins lie 7.5 Å or more apart and hardly couple, so they would be paramagnetic at all but the lowest temperatures.", "The gap depends on the order: in r²SCAN+U+rVV10 and on the same k-points, another state, with opposed spins and no net moment, has a gap that is 0.13 eV wider."]}, "run_times": {"this_property": ["Our DFT code, r²SCAN+U+rVV10 single point with density of states (18 atoms, 48 k-points, 324-point k-mesh for the density of states, spin-polarised): 2.4 min on 16 vCPUs (Intel Xeon)."]}}